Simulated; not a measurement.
{"formula": "Ba(NH3)2Se2", "space_group": "P-1", "property": "band gap", "method": {"name": "HSE06, without phonons or spin–orbit coupling, but for the values that name the coupling", "program": "dft", "known_error": "In our tests on 150 semiconductors to which it gave 1 to 4 eV, HSE06 missed the measured gap by 0.3 eV on average, and was up to about 1 eV too narrow in ionic ones."}, "notes": ["Coordinates of k are in the reciprocal axes of the conventional cell."], "caution": "The crystal's structure or ground state is in some doubt; see the notes after the results.", "values": {"band_gap_eV": 2.42, "gap_type": "indirect", "valence_top_at": "zone-boundary point k = (0.5, 0, 0)", "conduction_bottom_at": "zone-boundary point k = (0, 0, 0.5)", "least_direct_gap_eV": 2.74, "least_direct_gap_at": "zone-boundary point k = (0, 0, 0.5)", "band_gap_with_spin_orbit_eV": 2.4}, "structure": {"cell": {"a": 4.568, "b": 4.553, "c": 7.868, "alpha": 81.77, "beta": 74.03, "gamma": 90.12}, "sites": [["Ba", "1a", 0, 0, 0], ["N", "2i", 0.2072, 0.1844, 0.6016], ["H", "2i", 0.0933, 0.3745, 0.6208], ["H", "2i", 0.1927, 0.132, 0.4827], ["H", "2i", 0.4298, 0.2386, 0.5862], ["Se", "2i", 0.435, 0.4387, 0.1587]], "relaxed_in": "r²SCAN+rVV10", "starting_structure": "a calculated one from the Alexandria database"}, "ground_state": {"method": "r²SCAN+rVV10", "program": "dft", "energy_above_hull_meV_per_atom": 10, "band_gap_eV": 1.72, "magnetic_order": "none"}, "notes_on_the_results": {"notes": ["The gap with spin–orbit coupling is HSE06's, less the 0.02 eV that the coupling takes from the gap in r²SCAN on this structure.", "The remaining notes are on the crystal's structure and ground state.", "The crystal's relaxation moved far from the starting structure."]}, "run_times": {"this_property": ["HSE06 single point with band energies (11 atoms, 75 k-points, bands at 7 k-points): 20 s on 16 vCPUs (Intel Xeon).", "r²SCAN single point (11 atoms, 72 k-points): 5 s on 4 vCPUs (AMD EPYC).", "r²SCAN single point (11 atoms, 280 k-points): 8 s on 16 vCPUs (Intel Xeon).", "r²SCAN single point with band energies (11 atoms, 72 k-points, bands at 202 k-points): 9 s on 16 vCPUs (Intel Xeon).", "r²SCAN single point with band energies (11 atoms, 72 k-points, bands at 14 k-points): 6 s on 4 vCPUs (AMD EPYC).", "r²SCAN+SOC single point with band energies (11 atoms, 72 k-points, with a search for the band edges over many further k-points): 11 s on 16 vCPUs (Intel Xeon).", "Together these used 14 vCPU-minutes.", "Of these, the runs added for a study of the band edges with spin–orbit coupling (methods run: r²SCAN, r²SCAN+SOC) used 8.2 vCPU-minutes.", "A calculation may also rest on runs that weren't added for it."]}}